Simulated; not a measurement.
{"series": "Wet etching by HF, with 3 further water molecules: Si(OH)₃ bound to a glass's dopant through O", "what_changes": "the group that leaves", "about": "These values are gathered from the members' own records, and the series may have further members that aren't given here. A pair of members is compared in the methods that have both. The methods disagree on it if two put it in opposite orders, each by more than any stated margin, and it's otherwise too close to tell if one is within that margin. Signs are counted likewise. A percentage is null where the mean size is within the margin. Agreement between methods doesn't show that they're right.", "quantities": [{"quantity": "the free-energy barrier at 25 °C, in kJ/mol, as the largest rise from the separate reactants, their complex or an intermediate", "methods_and_checks": ["Each cluster is a free molecule, whose name gives the bond that breaks after a dash, or as atoms 1 and 2 of its SMILES, and one step's rate isn't a film's etch rate. The functionals' values are def2-TZVPD single points by PySCF 2.15.1, in SMD water unless another continuum is named, on B3LYP-D4's structures, which a learned potential proposed, and with B3LYP-D4's vibrations. Any CCSD(T) is Psi4 1.11's DLPNO, with MP2's correction to the basis limit and ωB97M-V's solvation. The separate reactants are the cluster alone, and the etchant with its waters, each at 1 mol/L but for water, which is pure. Every method's barrier is along the path whose top is the lowest found by ωB97M-V, though it may start from a minimum beside that path, and every method's highest free energy is on that same path, which needn't be the lowest by the other methods. These calculations missed their check against measurements. ωB97M-V's barriers are 13 kJ/mol (17%) off on average for molecules in water, and order 49 of 53 clearly different pairs rightly, but its differences are about as far off as the measured ones are large. Against films' etch rates it's 27 kJ/mol (30%) off for Si, Ge and their compounds, and 44 (54%) too low for metals' oxides. It orders only 24 of 35 clear pairs of films rightly, and wrongly makes nitride faster than silica in dilute HF, and Ge slower than Si in H₂O₂."], "members": [{"member": "Si(OH)₃–OSi(OH)₃", "note": "Associative.", "ωB97M-V": 58.3, "PBE0-D3(BJ)": 54.5, "r²SCAN-D4": 47.8, "LC-ωPBE-D3(BJ)": 59.5, "CCSD(T)": 71.1, "ωB97M-V in C-PCM": 62.7}, {"member": "Si(OH)₃–OB(OH)₂", "note": "Associative.", "ωB97M-V": 63.2, "PBE0-D3(BJ)": 61.0, "r²SCAN-D4": 53.9, "LC-ωPBE-D3(BJ)": 65.7, "CCSD(T)": 74.4, "ωB97M-V in C-PCM": 66.5}, {"member": "Si(OH)₃–OB(OH)₃⁻", "note": "Associative.", "ωB97M-V": 59.9, "PBE0-D3(BJ)": 63.6, "r²SCAN-D4": 57.8, "LC-ωPBE-D3(BJ)": 61.0, "ωB97M-V in C-PCM": 74.1}, {"member": "Si(OH)₃–OAs(OH)₂", "note": "Associative.", "ωB97M-V": 48.5, "PBE0-D3(BJ)": 48.9, "r²SCAN-D4": 40.7, "LC-ωPBE-D3(BJ)": 50.4, "ωB97M-V in C-PCM": 49.0}, {"member": "Si(OH)₃–OGe(OH)₃", "note": "Associative.", "ωB97M-V": 47.8, "PBE0-D3(BJ)": 48.8, "r²SCAN-D4": 41.4, "LC-ωPBE-D3(BJ)": 51.2, "ωB97M-V in C-PCM": 52.5}], "agreement": {"margin": 4.0, "all methods": {"on_each_member's_sign": {"agree": 5, "disagree": 0}, "on_each_pair's_order": {"agree": 6, "disagree": 1, "too_close_to_tell": 3}}, "PBE0-D3(BJ) against ωB97M-V": {"on_each_member's_sign": {"agree": 5, "disagree": 0}, "on_each_pair's_order": {"agree": 7, "disagree": 0, "too_close_to_tell": 3}, "mean_difference": -0.18, "mean_absolute_difference_as_percent_of_the_mean_size": 4.0, "mean_absolute_difference_in_changes_between_members_as_percent_of_their_mean_size": 43.1}, "r²SCAN-D4 against ωB97M-V": {"on_each_member's_sign": {"agree": 5, "disagree": 0}, "on_each_pair's_order": {"agree": 7, "disagree": 0, "too_close_to_tell": 3}, "mean_difference": -7.22, "mean_absolute_difference_as_percent_of_the_mean_size": 13.0, "mean_absolute_difference_in_changes_between_members_as_percent_of_their_mean_size": 46.7}, "LC-ωPBE-D3(BJ) against ωB97M-V": {"on_each_member's_sign": {"agree": 5, "disagree": 0}, "on_each_pair's_order": {"agree": 7, "disagree": 0, "too_close_to_tell": 3}, "mean_difference": 2.02, "mean_absolute_difference_as_percent_of_the_mean_size": 3.6, "mean_absolute_difference_in_changes_between_members_as_percent_of_their_mean_size": 14.0}, "ωB97M-V in C-PCM against ωB97M-V": {"on_each_member's_sign": {"agree": 5, "disagree": 0}, "on_each_pair's_order": {"agree": 6, "disagree": 0, "too_close_to_tell": 4}, "mean_difference": 5.42, "mean_absolute_difference_as_percent_of_the_mean_size": 9.8, "mean_absolute_difference_in_changes_between_members_as_percent_of_their_mean_size": 68.2}, "CCSD(T) against ωB97M-V": {"on_each_member's_sign": {"agree": 2, "disagree": 0}, "on_each_pair's_order": {"agree": 0, "disagree": 0, "too_close_to_tell": 1}, "mean_difference": 12.0, "mean_absolute_difference_as_percent_of_the_mean_size": 19.8, "mean_absolute_difference_in_changes_between_members_as_percent_of_their_mean_size": 32.7}}}, {"quantity": "the path's highest free energy above the separate reactants at 25 °C, in kJ/mol", "methods_and_checks": ["Each cluster is a free molecule, whose name gives the bond that breaks after a dash, or as atoms 1 and 2 of its SMILES, and one step's rate isn't a film's etch rate. The functionals' values are def2-TZVPD single points by PySCF 2.15.1, in SMD water unless another continuum is named, on B3LYP-D4's structures, which a learned potential proposed, and with B3LYP-D4's vibrations. Any CCSD(T) is Psi4 1.11's DLPNO, with MP2's correction to the basis limit and ωB97M-V's solvation. The separate reactants are the cluster alone, and the etchant with its waters, each at 1 mol/L but for water, which is pure. Every method's barrier is along the path whose top is the lowest found by ωB97M-V, though it may start from a minimum beside that path, and every method's highest free energy is on that same path, which needn't be the lowest by the other methods. These calculations missed their check against measurements. ωB97M-V's barriers are 13 kJ/mol (17%) off on average for molecules in water, and order 49 of 53 clearly different pairs rightly, but its differences are about as far off as the measured ones are large. Against films' etch rates it's 27 kJ/mol (30%) off for Si, Ge and their compounds, and 44 (54%) too low for metals' oxides. It orders only 24 of 35 clear pairs of films rightly, and wrongly makes nitride faster than silica in dilute HF, and Ge slower than Si in H₂O₂."], "members": [{"member": "Si(OH)₃–OSi(OH)₃", "ωB97M-V": 58.3, "PBE0-D3(BJ)": 54.5, "r²SCAN-D4": 47.8, "LC-ωPBE-D3(BJ)": 59.5, "CCSD(T)": 71.1, "ωB97M-V in C-PCM": 62.7}, {"member": "Si(OH)₃–OB(OH)₂", "ωB97M-V": 63.2, "PBE0-D3(BJ)": 61.0, "r²SCAN-D4": 53.9, "LC-ωPBE-D3(BJ)": 65.7, "CCSD(T)": 74.4, "ωB97M-V in C-PCM": 66.5}, {"member": "Si(OH)₃–OB(OH)₃⁻", "ωB97M-V": 57.5, "PBE0-D3(BJ)": 59.1, "r²SCAN-D4": 47.1, "LC-ωPBE-D3(BJ)": 61.0, "ωB97M-V in C-PCM": 61.8}, {"member": "Si(OH)₃–OAs(OH)₂", "ωB97M-V": 48.5, "PBE0-D3(BJ)": 48.9, "r²SCAN-D4": 40.7, "LC-ωPBE-D3(BJ)": 50.4, "ωB97M-V in C-PCM": 49.0}, {"member": "Si(OH)₃–OGe(OH)₃", "ωB97M-V": 47.8, "PBE0-D3(BJ)": 48.8, "r²SCAN-D4": 41.4, "LC-ωPBE-D3(BJ)": 51.2, "ωB97M-V in C-PCM": 52.5}], "agreement": {"margin": 4.0, "all methods": {"on_each_member's_sign": {"agree": 5, "disagree": 0}, "on_each_pair's_order": {"agree": 6, "disagree": 0, "too_close_to_tell": 4}}, "PBE0-D3(BJ) against ωB97M-V": {"on_each_member's_sign": {"agree": 5, "disagree": 0}, "on_each_pair's_order": {"agree": 7, "disagree": 0, "too_close_to_tell": 3}, "mean_difference": -0.6, "mean_absolute_difference_as_percent_of_the_mean_size": 3.3, "mean_absolute_difference_in_changes_between_members_as_percent_of_their_mean_size": 34.5}, "r²SCAN-D4 against ωB97M-V": {"on_each_member's_sign": {"agree": 5, "disagree": 0}, "on_each_pair's_order": {"agree": 8, "disagree": 0, "too_close_to_tell": 2}, "mean_difference": -8.88, "mean_absolute_difference_as_percent_of_the_mean_size": 16.1, "mean_absolute_difference_in_changes_between_members_as_percent_of_their_mean_size": 26.6}, "LC-ωPBE-D3(BJ) against ωB97M-V": {"on_each_member's_sign": {"agree": 5, "disagree": 0}, "on_each_pair's_order": {"agree": 8, "disagree": 0, "too_close_to_tell": 2}, "mean_difference": 2.5, "mean_absolute_difference_as_percent_of_the_mean_size": 4.5, "mean_absolute_difference_in_changes_between_members_as_percent_of_their_mean_size": 15.0}, "ωB97M-V in C-PCM against ωB97M-V": {"on_each_member's_sign": {"agree": 5, "disagree": 0}, "on_each_pair's_order": {"agree": 7, "disagree": 0, "too_close_to_tell": 3}, "mean_difference": 3.44, "mean_absolute_difference_as_percent_of_the_mean_size": 6.2, "mean_absolute_difference_in_changes_between_members_as_percent_of_their_mean_size": 23.4}, "CCSD(T) against ωB97M-V": {"on_each_member's_sign": {"agree": 2, "disagree": 0}, "on_each_pair's_order": {"agree": 0, "disagree": 0, "too_close_to_tell": 1}, "mean_difference": 12.0, "mean_absolute_difference_as_percent_of_the_mean_size": 19.8, "mean_absolute_difference_in_changes_between_members_as_percent_of_their_mean_size": 32.7}}}, {"quantity": "the free energy of the whole reaction with the neutral reagent, between separate molecules with no explicit water at 25 °C, in kJ/mol", "methods_and_checks": ["Each cluster is a free molecule, whose name gives the bond that breaks after a dash, or as atoms 1 and 2 of its SMILES, and one step's rate isn't a film's etch rate. The functionals' values are def2-TZVPD single points by PySCF 2.15.1, in SMD water unless another continuum is named, on B3LYP-D4's structures, which a learned potential proposed, and with B3LYP-D4's vibrations. Any CCSD(T) is Psi4 1.11's DLPNO, with MP2's correction to the basis limit and ωB97M-V's solvation. The separate reactants are the cluster alone, and the etchant with its waters, each at 1 mol/L but for water, which is pure.", "Against eight measured equilibria, ωB97M-V's net reactions are 28 kJ/mol (109%) too favourable for the four in which HF replaces a borate's OH, and 6 (47%) off on average for the rest.", "Against the NBS tables (Wagman et al., J. Phys. Chem. Ref. Data 11, Suppl. 2, 1982), ωB97M-V in SMD hydrates a lone HF 14 kJ/mol (43%) too weakly, and a water 4 kJ/mol (16%) too strongly, which by itself makes the side with HF too high."], "members": [{"member": "Si(OH)₃–OSi(OH)₃", "ωB97M-V": -34.1, "PBE0-D3(BJ)": -32.7, "r²SCAN-D4": -37.0, "LC-ωPBE-D3(BJ)": -31.2, "CCSD(T)": -33.4, "ωB97M-V in C-PCM": -30.8}, {"member": "Si(OH)₃–OB(OH)₂", "ωB97M-V": -44.6, "PBE0-D3(BJ)": -44.4, "r²SCAN-D4": -47.5, "LC-ωPBE-D3(BJ)": -43.7, "CCSD(T)": -44.7, "ωB97M-V in C-PCM": -41.3}, {"member": "Si(OH)₃–OB(OH)₃⁻", "ωB97M-V": -22.9, "PBE0-D3(BJ)": -22.2, "r²SCAN-D4": -24.3, "LC-ωPBE-D3(BJ)": -22.4, "CCSD(T)": -24.1, "ωB97M-V in C-PCM": -12.1}, {"member": "Si(OH)₃–OPO(OH)₂", "ωB97M-V": -41.6, "PBE0-D3(BJ)": -39.8, "r²SCAN-D4": -44.6, "LC-ωPBE-D3(BJ)": -38.6, "CCSD(T)": -40.9, "ωB97M-V in C-PCM": -37.4}, {"member": "Si(OH)₃–OAs(OH)₂", "ωB97M-V": -41.3, "PBE0-D3(BJ)": -40.8, "r²SCAN-D4": -45.8, "LC-ωPBE-D3(BJ)": -39.8, "CCSD(T)": -42.5, "ωB97M-V in C-PCM": -38.4}, {"member": "Si(OH)₃–OGe(OH)₃", "ωB97M-V": -38.8, "PBE0-D3(BJ)": -37.1, "r²SCAN-D4": -41.7, "LC-ωPBE-D3(BJ)": -36.3, "CCSD(T)": -39.4, "ωB97M-V in C-PCM": -31.8}], "agreement": {"margin": 4.0, "all methods": {"on_each_member's_sign": {"agree": 6, "disagree": 0}, "on_each_pair's_order": {"agree": 9, "disagree": 0, "too_close_to_tell": 6}}, "PBE0-D3(BJ) against ωB97M-V": {"on_each_member's_sign": {"agree": 6, "disagree": 0}, "on_each_pair's_order": {"agree": 10, "disagree": 0, "too_close_to_tell": 5}, "mean_difference": 1.05, "mean_absolute_difference_as_percent_of_the_mean_size": 2.8, "mean_absolute_difference_in_changes_between_members_as_percent_of_their_mean_size": 9.2}, "r²SCAN-D4 against ωB97M-V": {"on_each_member's_sign": {"agree": 6, "disagree": 0}, "on_each_pair's_order": {"agree": 10, "disagree": 0, "too_close_to_tell": 5}, "mean_difference": -2.93, "mean_absolute_difference_as_percent_of_the_mean_size": 7.9, "mean_absolute_difference_in_changes_between_members_as_percent_of_their_mean_size": 11.8}, "LC-ωPBE-D3(BJ) against ωB97M-V": {"on_each_member's_sign": {"agree": 6, "disagree": 0}, "on_each_pair's_order": {"agree": 10, "disagree": 0, "too_close_to_tell": 5}, "mean_difference": 1.88, "mean_absolute_difference_as_percent_of_the_mean_size": 5.1, "mean_absolute_difference_in_changes_between_members_as_percent_of_their_mean_size": 14.6}, "CCSD(T) against ωB97M-V": {"on_each_member's_sign": {"agree": 6, "disagree": 0}, "on_each_pair's_order": {"agree": 10, "disagree": 0, "too_close_to_tell": 5}, "mean_difference": -0.283, "mean_absolute_difference_as_percent_of_the_mean_size": 2.0, "mean_absolute_difference_in_changes_between_members_as_percent_of_their_mean_size": 11.8}, "ωB97M-V in C-PCM against ωB97M-V": {"on_each_member's_sign": {"agree": 6, "disagree": 0}, "on_each_pair's_order": {"agree": 9, "disagree": 0, "too_close_to_tell": 6}, "mean_difference": 5.25, "mean_absolute_difference_as_percent_of_the_mean_size": 14.1, "mean_absolute_difference_in_changes_between_members_as_percent_of_their_mean_size": 38.6}}}]}